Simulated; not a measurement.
{"formula": "AgZn4Ga4", "space_group": "I4/mmm", "property": "optical response and colour of a metal", "method": {"name": "r²SCAN", "program": "dft", "known_error": "In our tests on 21 metals, its reflectance near 633 nm missed the measured one by 4 percentage points in the median, but by 19 to 28 in copper, TiN and AuAl₂, and in an earlier test by 38 in VN."}, "notes": ["The spectrum is that of independent particles, without local fields or spin–orbit coupling. The free electrons' damping isn't calculated, but taken as 0.1 eV. The transitions between bands are smeared by 0.1 eV, and their lifetimes, which would smooth peaks and dips, are left out.", "A reflectance is a flat surface's at normal incidence, and the colour is that of its mirror reflection in daylight. They and ε are means over polarisations. The film is free-standing and has that mean ε, and the sunlight is AM1.5G. The sphere is far smaller than the wavelength, and a value for a range is a mean over photon energy.", "The lowest plasmon is taken as the first energy at which ε₁ rises through zero with an ε₂ under 2, or under 5 if that zero is sharp. The strongest peak of energy loss can lie far higher. Over 8 eV ε₁ often grazes zero, so the plasmon can be many eV wide, and another zero could have counted. Its energy hasn't been tested against measurement."], "structure": {"cell": {"a": 8.515, "c": 3.98}, "sites": [["Ag", "2a", 0, 0, 0], ["Zn", "8h", 0.334, 0.334, 0], ["Ga", "8i", 0.3275, 0, 0]], "relaxed_in": "r²SCAN", "starting_structure": "a calculated one from the Alexandria database"}, "values": {"unscreened_plasma_energy_of_free_electrons_eV": 9.72, "least_unscreened_plasma_energy_over_polarisations_eV": 9.26, "polarisation_of_plasmon_and_onset": "along c", "lowest_plasmon_eV": 13.24, "interband_onset_eV": null, "reflectance_percent": {"450 nm": 88, "550 nm": 86, "633 nm": 86, "650 nm": 86}, "permittivity_at_633_nm": {"ε1": -40, "ε2": 24}, "interband_ε2": {"0.5 eV": 142, "0.75 eV": 84, "1 eV": 49, "1.25 eV": 43, "1.5 eV": 31, "2 eV": 22, "3 eV": 6.6, "5 eV": 1.5}, "plasmonic_quality_−ε1/ε2_at_633_nm": 1.7, "colour_CIELAB": {"L*": 94, "a*": 0, "b*": -1, "C*": 1}, "sunlight_absorbed_by_an_opaque_piece_percent": 11, "daylight_through_a_10_nm_film_percent": 10, "width_of_hyperbolic_range_eV": 0.0, "absorption_of_a_small_sphere_in_water_um2_per_um3": {"400 to 700 nm": 3.9, "700 to 1350 nm": 0.98}, "mean_interband_ε2_from_800_to_2500_nm": 60}, "ground_state": {"method": "r²SCAN", "program": "dft", "energy_above_hull_meV_per_atom": 117, "magnetic_order": "none"}, "notes_on_the_results": {"notes": ["The free electrons' plasma energy is 9.72 eV (9.3 across c and 10.6 along c). The plasmon is given for light polarised along c, where the crystal conducts best. With the transitions between bands, the lowest plasmon lies at 13.24 eV, where that polarisation's ε₁ rises through zero and ε₂, with the free electrons' part, is 0.61.", "For light polarised along c, the ε₂ of the transitions between bands is already over 1 at 0.3 eV, the lowest energy that is looked at, so no onset is given. A clear window, in which it stays under 1 just above the plasmon, is looked for only where the plasmon lies under 5 eV.", "At 633 nm, depending on the polarisation, it reflects 84% across c and 89% along c, a contrast of 4 points by the unrounded values.", "The absorption of a small sphere of it in water has no strong, clear peak between 0.5 and 5 eV, but rises to 65 μm² per μm³ by 5 eV. The sphere's plasmon needs ε₁ near −3.5 and a small ε₂."]}, "run_times": {"this_property": ["r²SCAN single point with independent-particle optics (9 atoms, 375 k-points, 106 bands, k·p interpolation between the k-points): 72 s on 4 vCPUs (AMD EPYC)."]}}